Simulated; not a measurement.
{"conductor": "Al (fcc)", "space_group": "Fm-3m (225)", "shape": "a free-standing (111) film", "atoms_in_the_bare_cut's_repeat": "Al5", "cover_on_the_upper_face": "Cl", "nominal_thickness_nm_at_r²SCAN's_lattice": 1.15, "series": ["The (111) films of Al (fcc), with Cl on the upper face", "Covers on the 1.15 nm (111) film of Al (fcc)"], "about": "The ballistic conductance counts the channels that are open along the current, with the atoms at rest. It's the most that this perfect periodic structure could pass, with ideal contacts, and isn't a resistivity: a real line conducts far less once it's longer than a mean free path, and roughness can scatter its surface's states most.", "method": "Plane-wave PAW DFT in VASP, in r²SCAN, PBEsol and RPBE, at 450 eV, with the datasets Al and Cl, about 13 Å of vacuum and no dipole correction. The structure is r²SCAN's, and in PBEsol and RPBE it's scaled evenly to that method's own bulk volume, without being relaxed again. The self-consistent run, which gives the work function, has a Gaussian smearing of 0.06 eV, and k-points that span 96 Å or more. In its fixed potential we took the bands and their slopes at 2520 k-points in r²SCAN, on a mesh that is 3 times as fine near the Fermi level. Our own script then continued each level linearly across its cell of that mesh, found the chemical potential at 300 K, and averaged the number of open channels over the electrons' energies. The bulk's values are calculated likewise, along the same direction. The nominal thickness is that of a layer that holds the conductor's atoms at the bulk's mean volume for an atom. The adsorption energy is over the bare film and half of a molecule of Cl2, at 0 K and with no zero-point energy, so a negative one binds. 1 fΩ m² is 10⁻¹⁵ Ω m², and one quantum is 77.5 µS.", "structure_found_by": "It's a flat cut through the crystal. It keeps r²SCAN's bulk lattice along its plane, in the shortest repeat. PBEsol relaxed all its atoms, both as cut and from a shaken start with no symmetry. The shaken one ended no lower, to within 4 meV, so r²SCAN then relaxed the other. Longer repeats and other packings weren't searched, so it needn't be the lowest form, and a real film might reconstruct or break up. One Cl atom in each 2 of those repeats was then set on the upper face at 7 places in turn, and the whole film was shaken and relaxed in PBEsol. Those ended up to 0.12 eV apart, and r²SCAN relaxed the lowest, in any symmetry that it nearly had and that cost it no energy. It did the same for the next that was over 0.02 eV higher, and this is the lower of the two. The last of those places is where it had ended on a film of another thickness. Other coverages and orders weren't tried. The cover has one atom in every 2 repeats of the bare film, or 7.3 per nm². It's perfectly ordered, so it changes the bands but scatters nothing. Its atoms lie 2.8 Å apart, in rows that are 4.9 Å apart and run at 60° to [10-1] and 30° to [1-21]. r²SCAN's relaxation has 0.1 eV of smearing, and k-points that span 40 Å or more. With those it also tried a start with parallel moments and one with mixed signs. No moment of 0.1 μB stayed that lowers the cell by 3 meV, so the final runs start with no spin.", "tests": "Our sums gave free electrons' exact conductance within 1% in one, two and three dimensions, but they can miscount at a node or a small gap, usually upwards, unless the mesh there is very fine. Several metals' bulk conductances are within about 1% of those that a second code, our DFT code, gave by another method, and CoSi's and CuAl2's within 3%. A finer mesh moved most tested bulks' by at most about 1%. In seven films, of Cu, Ru, Mo, NiAl, MoP, CoSi and NbAs, a cutoff of 600 eV, 5 Å more vacuum, denser k-points or a finer mesh for the bands moved r²SCAN's conductance by at most 1.1%, its excess energy by 0.4% and its work function by 0.03 eV (0.7%). ", "lab_check": "The conductance hasn't been checked against measurements. The work functions missed our check, on 24 clean faces of ten elements, in films of 1.5 nm or more, against Derry, Kern and Worth's recommended values (as arXiv:1902.07811 quotes them). On average r²SCAN's were 0.28 eV (5.9%) off, PBEsol's 0.20 eV (4.2%) and RPBE's 0.41 eV (8.7%), mostly too low, where our mark was 5%. Their changes between faces were 38 to 43% off, against a mark of 35%, though about 89% had the right sign.", "results": {"r²SCAN": {"ballistic_conductance_along": {"[10-1]": {"in_quanta_of_2e2_over_h_per_nm_of_width": 13.5, "per_area_of_the_cross_section_per_fOhm_m2": 0.911, "the_bulk's_per_fOhm_m2": 1.37, "over_the_bulk's": 0.663, "over_the_bare_film's": 0.634, "quanta_with_the_chemical_potential_shifted_by_eV": {"-0.2": 13.2, "-0.1": 13.0, "+0.1": 13.7, "+0.2": 13.5}, "conductivity_over_the_bulk's_if_all_states_had_one_lifetime": 0.411}, "[1-21]": {"in_quanta_of_2e2_over_h_per_nm_of_width": 13.0, "per_area_of_the_cross_section_per_fOhm_m2": 0.874, "the_bulk's_per_fOhm_m2": 1.42, "over_the_bulk's": 0.614, "over_the_bare_film's": 0.585, "quanta_with_the_chemical_potential_shifted_by_eV": {"-0.2": 13.1, "-0.1": 12.6, "+0.1": 13.1, "+0.2": 13.2}, "conductivity_over_the_bulk's_if_all_states_had_one_lifetime": 0.372}}, "density_of_states_at_the_chemical_potential_per_eV_and_atom_of_the_conductor": 0.38, "the_bulk's_density_of_states": 0.375, "mean_of_the_two_faces'_work_functions_eV": 4.27, "adsorption_energy_eV_per_atom": -1.57}, "PBEsol": {"lengths_scaled_by": 1.0072, "ballistic_conductance_along": {"[10-1]": {"in_quanta_of_2e2_over_h_per_nm_of_width": 13.6, "per_area_of_the_cross_section_per_fOhm_m2": 0.911, "the_bulk's_per_fOhm_m2": 1.46, "over_the_bulk's": 0.626, "over_the_bare_film's": 0.664, "quanta_with_the_chemical_potential_shifted_by_eV": {"-0.2": 13.6, "-0.1": 13.0, "+0.1": 14.1, "+0.2": 14.2}, "conductivity_over_the_bulk's_if_all_states_had_one_lifetime": 0.391}, "[1-21]": {"in_quanta_of_2e2_over_h_per_nm_of_width": 13.3, "per_area_of_the_cross_section_per_fOhm_m2": 0.888, "the_bulk's_per_fOhm_m2": 1.5, "over_the_bulk's": 0.592, "over_the_bare_film's": 0.625, "quanta_with_the_chemical_potential_shifted_by_eV": {"-0.2": 13.5, "-0.1": 13.0, "+0.1": 13.8, "+0.2": 13.7}, "conductivity_over_the_bulk's_if_all_states_had_one_lifetime": 0.368}}, "density_of_states_at_the_chemical_potential_per_eV_and_atom_of_the_conductor": 0.407, "the_bulk's_density_of_states": 0.405, "mean_of_the_two_faces'_work_functions_eV": 4.31, "adsorption_energy_eV_per_atom": -1.61}, "RPBE": {"lengths_scaled_by": 1.0187, "ballistic_conductance_along": {"[10-1]": {"in_quanta_of_2e2_over_h_per_nm_of_width": 13.6, "per_area_of_the_cross_section_per_fOhm_m2": 0.898, "the_bulk's_per_fOhm_m2": 1.44, "over_the_bulk's": 0.622, "over_the_bare_film's": 0.672, "quanta_with_the_chemical_potential_shifted_by_eV": {"-0.2": 13.5, "-0.1": 13.0, "+0.1": 14.1, "+0.2": 14.2}, "conductivity_over_the_bulk's_if_all_states_had_one_lifetime": 0.388}, "[1-21]": {"in_quanta_of_2e2_over_h_per_nm_of_width": 13.4, "per_area_of_the_cross_section_per_fOhm_m2": 0.884, "the_bulk's_per_fOhm_m2": 1.48, "over_the_bulk's": 0.596, "over_the_bare_film's": 0.641, "quanta_with_the_chemical_potential_shifted_by_eV": {"-0.2": 13.4, "-0.1": 13.0, "+0.1": 13.8, "+0.2": 13.8}, "conductivity_over_the_bulk's_if_all_states_had_one_lifetime": 0.372}}, "density_of_states_at_the_chemical_potential_per_eV_and_atom_of_the_conductor": 0.416, "the_bulk's_density_of_states": 0.411, "mean_of_the_two_faces'_work_functions_eV": 4.25, "adsorption_energy_eV_per_atom": -1.27}}, "agreement_on_the_conductance_per_area": {"[10-1]": {"range_across_methods_as_percent_of_their_mean": 2, "it_is": "below the bulk's in every method"}, "[1-21]": {"range_across_methods_as_percent_of_their_mean": 2, "it_is": "below the bulk's in every method"}}, "inside_the_film": {"about": "In r²SCAN. The shares of the conductance along [10-1] weigh each state by its projections on the atoms' spheres, which favour d orbitals.", "layers": 5, "spacings_of_the_top_layers_in_the_bulk_and_here_A": [[2.303, 2.307], [2.303, 2.313], [2.303, 2.303]], "the_cover": {"atoms_per_nm2": 7.3, "height_over_the_conductor's_highest_atom_A": 1.88, "bonds_within_1.25_times_its_shortest_A": {"Al": [2.37, 2.42]}, "percent_of_the_conductance": 6.6}, "percent_of_the_conductance_by_layer_from_the_top": [["Al2", 17.9], ["Al2", 18.6], ["Al2", 18.3], ["Al2", 18.3], ["Al2", 20.3]]}, "structure_in_r²SCAN": {"repeat_A": [[4.2303, 2.4424, 0.0], [-1.4101, 2.4424, 0.0]], "currents'_directions": {"[10-1]": [1.0, 0.0, 0.0], "[1-21]": [0.0, -1.0, 0.0]}, "atoms_A": [["Al", 1.362, 0.803, 7.471], ["Al", -0.07, -0.018, 9.78], ["Al", 2.768, 1.621, 12.113], ["Al", 1.345, 0.825, 14.343], ["Al", -0.021, 0.036, 16.736], ["Al", 2.758, 3.244, 7.443], ["Al", 1.357, 2.434, 9.811], ["Al", 4.152, 4.041, 12.084], ["Al", 2.747, 3.268, 14.48], ["Al", 1.314, 2.324, 16.702], ["Cl", 2.788, 2.209, 18.616]]}, "notes_on_the_results": {"doubts": ["Cl atoms this close in their rows probably repel one another, so they bind more weakly than in a sparser cover, and their overlap may be much of the change in conductance."]}, "run_times": ["r²SCAN relaxation of a bulk crystal, in VASP, 2 runs (1 atoms): 12 to 28 s each on 16 vCPUs (AMD EPYC).", "r²SCAN bands of a bulk crystal, in VASP (1 atoms): 173 s on 16 vCPUs (AMD EPYC).", "PBEsol relaxation of a bulk crystal, in VASP, 2 runs (1 atoms): 6 to 7 s each on 16 vCPUs (AMD EPYC).", "PBEsol bands of a bulk crystal, in VASP (1 atoms): 65 s on 16 vCPUs (AMD EPYC).", "RPBE relaxation of a bulk crystal, in VASP, 2 runs (1 atoms): 6 to 8 s each on 16 vCPUs (AMD EPYC).", "RPBE bands of a bulk crystal, in VASP (1 atoms): 56 s on 16 vCPUs (AMD EPYC).", "PBEsol relaxation of a film, in VASP, 11 runs (5 to 11 atoms): 17 to 704 s each on 16 vCPUs (AMD EPYC, Intel Xeon).", "r²SCAN relaxation of a film, in VASP, 3 runs (5 to 11 atoms): 80 to 2,493 s each on 16 vCPUs (AMD EPYC, Intel Xeon).", "r²SCAN single point of a film, in VASP, 7 runs (5 to 11 atoms): 100 to 646 s each on 16 vCPUs (AMD EPYC, Intel Xeon).", "r²SCAN bands of a film, in VASP, 2 runs (5 to 11 atoms): 633 to 9,476 s each on 16 vCPUs (AMD EPYC).", "r²SCAN single point of a bulk crystal, in VASP (1 atoms): 369 s on 16 vCPUs (Intel Xeon).", "PBEsol bands of a film, in VASP, 2 runs (5 to 11 atoms): 311 to 3,241 s each on 16 vCPUs (AMD EPYC, Intel Xeon).", "PBEsol single point of a bulk crystal, in VASP (1 atoms): 59 s on 16 vCPUs (AMD EPYC).", "RPBE bands of a film, in VASP, 2 runs (5 to 11 atoms): 308 to 3,331 s each on 16 vCPUs (Intel Xeon).", "RPBE single point of a bulk crystal, in VASP (1 atoms): 100 s on 16 vCPUs (Intel Xeon).", "r²SCAN relaxation of a molecule, in VASP, 2 runs (2 atoms): 20 to 36 s each on 16 vCPUs (Intel Xeon).", "r²SCAN single point of a molecule, in VASP (2 atoms): 18 s on 16 vCPUs (AMD EPYC).", "PBEsol single point of a film, in VASP (5 atoms): 85 s on 16 vCPUs (AMD EPYC).", "PBEsol relaxation of a molecule, in VASP, 2 runs (2 atoms): 10 to 11 s each on 16 vCPUs (Intel Xeon).", "PBEsol single point of a molecule, in VASP (2 atoms): 6 s on 16 vCPUs (Intel Xeon).", "RPBE single point of a film, in VASP (5 atoms): 93 s on 16 vCPUs (AMD EPYC).", "RPBE relaxation of a molecule, in VASP, 2 runs (2 atoms): 8 to 14 s each on 16 vCPUs (AMD EPYC).", "RPBE single point of a molecule, in VASP (2 atoms): 9 s on 16 vCPUs (AMD EPYC)."]}